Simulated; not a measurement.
{"formula": "CaNiMnO(PO4)2", "space_group": "Pnma", "property": "effective masses", "method": {"name": "r²SCAN+U without spin–orbit coupling or phonons, as the bare bands' conductivity masses, averaged over each edge's carriers at 300 K", "program": "The DFT code and BoltzTraP2 26.3.1"}, "notes": ["A carrier's mass is the harmonic mean over directions.", "The distance to the next band is the least at one k-point, among the states within 0.1 eV of the edge.", "A density-of-states mass is that of one band with both spins which would hold as many carriers.", "The moments are held in their order, which a real crystal may have lost at 300 K. Another order, even of nearly the same energy, can halve or double a heavy mass.", "Values are capped at 50 mₑ. A heavier mass is only rough, and the interpolation's noise can make it far too light.", "These masses can depend strongly on the U, and with the same U two codes differed by a quarter in one of our tests. Real carriers in such a crystal may hop as small polarons, which are left out.", "The remaining notes are on the crystal's structure and ground state.", "In our tests on oxides, the gap in r²SCAN with a U missed measured ones by 0.5 eV on average, and was about as often too wide as too narrow.", "r²SCAN+U can choose the wrong magnetic order, or give one to a crystal that really has none."], "caution": "Some of these results are doubtful; see the notes after them.", "values": {"electron_mass_mₑ": 0.95, "electron_masses_by_direction_mₑ": {"along b": 0.33, "along a": 8.8, "along c": 15}, "electron_density_of_states_mass_mₑ": 1.5, "effective_density_of_conduction_states_at_300_K_per_cm3": 4.8e+19, "conduction_bottom_at": "Γ", "distance_to_the_next_conduction_band_of_its_spin_eV": 0.0, "distance_to_the_conduction_bottom_of_the_other_spin_eV": 1.7, "hole_mass_mₑ": 14, "hole_masses_by_direction_mₑ": {"along b": 4.8, "along c": "over 50", "along a": "over 50"}, "hole_density_of_states_mass_mₑ": 8.7, "effective_density_of_valence_states_at_300_K_per_cm3": 6.4e+20, "valence_top_at": "Γ", "distance_to_the_next_valence_band_of_its_spin_eV": 0.0, "distance_to_the_valence_top_of_the_other_spin_eV": 0.12}, "structure": {"cell": {"a": 14.046, "b": 6.343, "c": 7.271}, "sites": [["Ca", "4c", 0.2162, 0.25, 0.1119], ["Ni", "4a", 0, 0, 0], ["Mn", "4c", 0.1182, 0.25, 0.6549], ["P", "4c", 0.3043, 0.25, 0.5977], ["P", "4c", 0.439, 0.25, 0.139], ["O", "4c", 0.0029, 0.25, 0.5285], ["O", "4c", 0.061, 0.25, 0.8654], ["O", "4c", 0.2244, 0.25, 0.4492], ["O", "4c", 0.2399, 0.25, 0.7753], ["O", "4c", 0.4959, 0.25, 0.3173], ["O", "8d", 0.1305, 0.5588, 0.6335], ["O", "8d", 0.1348, 0.5535, 0.0939]], "relaxed_in": "r²SCAN+U (U = 2.4 eV on Ni and 1.7 eV on Mn)", "starting_structure": "a calculated one from the Materials Project"}, "ground_state": {"method": "r²SCAN+U", "program": "dft", "energy_above_hull_meV_per_atom": 22, "magnetic_order": "ferrimagnetic", "kind_of_order_is_decided_in_this_method": false}, "notes_on_the_results": {"notes": ["Holes, whose edge lies at Γ: 4.82 mₑ along b, 170 along c and 650 along a, with a harmonic mean of 14.0. Their density-of-states mass, that of one band with both spins which would hold as many carriers as all their valleys do, is 8.66 mₑ. At the edge's own wavevector, the next band of its spin lies 0.01 eV lower. Among the states within 0.1 eV of the edge, that vertical distance falls to zero. The other spin's edge lies about 0.12 eV lower.", "The gap of these bands, 0.98 eV, is well under HSE06's, 2.14, but HSE06 can overstate the gaps of such compounds, so either may be the nearer.", "The remaining notes are on the crystal's structure and ground state.", "The magnetic order is undecided, since the lowest states are too close to rank with confidence.", "The gap depends on the order: in r²SCAN+U and on the same k-points, another state, with opposed spins and no net moment, has a gap that is 0.18 eV wider."], "on_the_method": {"known_error": "We have no test on magnets or on bands as narrow as its holes', whose masses depend strongly on the functional and the U, and whose real carriers often hop as small polarons."}}, "run_times": {"this_property": ["r²SCAN+U single point with band energies, 10 runs (56 atoms, 64 k-points, spin-polarised): from 63 s (bands at 24 k-points) to 6.7 min (bands at 127 k-points) on 16 vCPUs, summing to 39 min.", "BoltzTraP2, band interpolation and Boltzmann transport (56 atoms, 14 bands, 631 irreducible k-points): 11 s on 4 vCPUs (Intel Xeon).", "Together these used 10 vCPU-hours."]}}